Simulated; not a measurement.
{"formula": "Sc2RuAuC", "space_group": "P4/mmm", "property": "optical response and colour of a metal", "method": {"name": "r²SCAN", "program": "dft", "known_error": "In our tests on 21 metals, its reflectance near 633 nm missed the measured one by 4 percentage points in the median, but by 19 to 28 in copper, TiN and AuAl₂, and in an earlier test by 38 in VN."}, "notes": ["The spectrum is that of independent particles, without local fields or spin–orbit coupling. The free electrons' damping isn't calculated, but taken as 0.1 eV. The transitions between bands are smeared by 0.1 eV, and their lifetimes, which would smooth peaks and dips, are left out.", "A reflectance is a flat surface's at normal incidence, and the colour is that of its mirror reflection in daylight. They and ε are means over polarisations. The film is free-standing and has that mean ε, and the sunlight is AM1.5G. The sphere is far smaller than the wavelength, and a value for a range is a mean over photon energy.", "r²SCAN puts the filled d bands of Au too high, so any transitions from them begin too low, in a true metal by some tenths of an eV.", "The lowest plasmon is taken as the first energy at which ε₁ rises through zero with an ε₂ under 2, or under 5 if that zero is sharp. The strongest peak of energy loss can lie far higher. Over 8 eV ε₁ often grazes zero, so the plasmon can be many eV wide, and another zero could have counted. Its energy hasn't been tested against measurement."], "structure": {"cell": {"a": 4.544, "c": 3.868}, "sites": [["Sc", "2e", 0, 0.5, 0.5], ["Ru", "1a", 0, 0, 0], ["Au", "1c", 0.5, 0.5, 0], ["C", "1b", 0, 0, 0.5]], "relaxed_in": "r²SCAN", "starting_structure": "a calculated one from the Alexandria database"}, "values": {"unscreened_plasma_energy_of_free_electrons_eV": 4.08, "least_unscreened_plasma_energy_over_polarisations_eV": 3.61, "polarisation_of_plasmon_and_onset": "along c", "lowest_plasmon_eV": 14.13, "interband_onset_eV": null, "reflectance_percent": {"450 nm": 42, "550 nm": 45, "633 nm": 52, "650 nm": 53}, "permittivity_at_633_nm": {"ε1": -3.3, "ε2": 12}, "interband_ε2": {"0.5 eV": 61, "0.75 eV": 58, "1 eV": 36, "1.25 eV": 21, "1.5 eV": 15, "2 eV": 12, "3 eV": 9.6, "5 eV": 11}, "plasmonic_quality_−ε1/ε2_at_633_nm": 0.27, "colour_CIELAB": {"L*": 74, "a*": 2, "b*": 4, "C*": 5}, "sunlight_absorbed_by_an_opaque_piece_percent": 42, "daylight_through_a_10_nm_film_percent": 37, "width_of_hyperbolic_range_eV": 0.0, "absorption_of_a_small_sphere_in_water_um2_per_um3": {"400 to 700 nm": 22, "700 to 1350 nm": 6.8}, "mean_interband_ε2_from_800_to_2500_nm": 36}, "ground_state": {"method": "r²SCAN", "program": "dft", "energy_above_hull_meV_per_atom": 39, "magnetic_order": "none"}, "notes_on_the_results": {"notes": ["The free electrons' plasma energy is 4.08 eV (3.6 across c and 4.9 along c). The plasmon is given for light polarised along c, where the crystal conducts best. That polarisation's ε₁ first rises through zero at 0.60 eV, but with an ε₂ of 63 that is too damped to count as a plasmon. The lowest zero that is sharp, or has little loss, is the plasmon at 14.13 eV.", "Up to 8 eV, the mean ε₂ of the transitions between bands has a local peak of 11 at 5.0 eV. For light polarised along c, the ε₂ of the transitions between bands is already over 1 at 0.3 eV, the lowest energy that is looked at, so no onset is given. A clear window, in which it stays under 1 just above the plasmon, is looked for only where the plasmon lies under 5 eV.", "At 633 nm, depending on the polarisation, it reflects 50% across c and 55% along c, a contrast of 5 points.", "The absorption of a small sphere of it in water has no strong, clear peak between 0.5 and 5 eV. The sphere's plasmon needs ε₁ near −3.5 and a small ε₂.", "From 5.25 eV to 6.07 eV, ε₁ is negative for one polarisation and positive for another, and that is the widest of several such stretches. But to count as hyperbolic it has to be larger in size than ε₂ in both, and no such range is 0.05 eV wide. Within that stretch it comes nearest at 5.44 eV, where ε is 1.3 + 7.9i across c and −3.8 + 13i along c."]}, "run_times": {"this_property": ["r²SCAN single point with independent-particle optics (5 atoms, 700 k-points, 175-point k-mesh for the optics, 72 bands, k·p interpolation between the k-points): 29 s on 4 vCPUs (AMD EPYC)."]}}